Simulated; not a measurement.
{"material": "amorphous SiO₂/largely crystalline HfO₂ with an oxide layer of 75% Ho and 25% Ti", "family": "dipole layers between amorphous silica and largely crystalline hafnia", "design": {"dopant": "Ti", "codopant": "Ho", "share": 75}, "added_cations_1e14_per_cm2": {"Ho": 5.44, "Ti": 1.81}, "method": "Learned potentials made this structure. NEP89 quenched the two films, and PET-MAD relaxed them, and then, with every mass set to 25 u, melted the middle of the stack at 5000 K, held it at 3200 K for 4.5 ps, cooled it to 1400 K in 9 ps and then to 100 K, and relaxed it. r²SCAN in our DFT code at 500 eV (PAW, Γ point, dipole correction) then relaxed it for up to 12 steps, towards 0.12 eV/Å. Atoms tagged 0 stayed where the potentials put them, and those tagged 2 moved as one body. The undoped stacks' and crystalline oxides' values were calculated beforehand in our DFT code, with the same PAW files. A threshold shift is the vacuum step of a blank, which is the same stack with a layer of HfO₂, less this stack's. The learned potential is poor for open 4f shells, so it melted Y in place of Ho, and only the DFT relaxation tells the two apart. There Ho is trivalent, with its 4f electrons held in the core, so their levels are left out of the gap.", "check_against_measurements": "This method missed its check: for six elements, differences between mean shifts were 0.32 V off, where 0.25 was allowed and predicting no change gives 0.44. That supports a large change's direction, and not its size. The other quantities are unchecked. No measured shift was compared for Ho. Measured with Ti alone, in other stacks: about +0.25 V for 1 nm of its oxide (Maeng et al., Applied Physics Letters 96, 082905, 2010).", "limits": "There is no silicon channel, gate metal or fixed charge, and the layer was put at the interface by hand. The potentials have no explicit long-range electrostatics. PET-MAD's energies favour large dipoles more than r²SCAN's do, so it probably exaggerates differences between layers. The slab's free faces can set its gap. The melt's height is fixed by an assumed volume for each oxide, which the added thickness mostly repeats.", "note": "This is one small glass. Its step scatters from glass to glass by 0.6 to 1.2 V, depending on the layer, so only the mean of many is a prediction. A state's shares are as our DFT code divides it among the atoms, and another division would give other shares.", "caution": "Some of these results are doubtful; see the notes after them.", "zero_of_the_shifts": "The blank only adds HfO₂ to HfO₂, which should shift nothing, yet its vacuum step lies 0.26 ± 0.05 V from that of the stack with no layer, for an unknown cause. So the zero of these shifts is unsure by about that much, and those from the blank were mostly more negative than the measured ones. This layer's mean shift is negative from the blank and positive from the stack with no layer, so the calculation doesn't show which way it moves a threshold.", "threshold_shift_of_all_cells_V": {"mean": -0.199, "standard_error": 0.074, "cells": 127, "mean_from_the_stack_with_no_layer": 0.061}, "r2SCAN": {"vacuum_step_hafnia_less_silica_eV": -1.378, "slab_gap_eV": 3.202, "highest_filled_state_shares": {"O": 0.93, "Si": 0.0, "Hf": 0.01, "Ti": 0.01, "Ho": 0.04}, "lowest_empty_state_shares": {"O": 0.27, "Si": 0.0, "Hf": 0.05, "Ti": 0.67, "Ho": 0.02}, "threshold_shift_V": -0.621, "largest_force_left_eV_per_angstrom": 2.337, "dopants": {"Ho": {"effective_coordination_number": 5.72, "oxygen_bond_angstrom": 2.249, "share_of_its_oxygens_on_Si": 0.12, "share_of_its_oxygens_on_Hf": 0.73}, "Ti": {"effective_coordination_number": 4.57, "oxygen_bond_angstrom": 1.874, "share_of_its_oxygens_on_Si": 0.11, "share_of_its_oxygens_on_Hf": 0.67}}, "Si_O_Si_bridges": 48, "oxygens_on_one_Si": 1, "O_O_bonds": 0}, "HSE06_on_that_structure": {"vacuum_step_hafnia_less_silica_eV": -1.472, "slab_gap_eV": 4.392}, "structure_from_the_learned_potentials": {"cell_angstrom": [10.5, 10.5, 29.0], "elements": "O O O O Si O O Si O O O Si O O Si O O Si O O O O O O O O O O Si O Si O Si O O Si O Si O O O O Si O Si O O Si O O Si Si Si O O Si O O O O O Si Si O Si Si O Si Si Si O O O O O O O O O O O Hf Hf O Hf Hf O O O O O O O O O O O O O Hf O Hf O Hf O O O Hf O O O O Hf O O O O O Hf O Hf O Hf Hf Hf Hf Hf Hf Hf Hf O O O Hf Hf O O Hf O O O Hf O Hf O Ti Ho Ho O O Ho O O O O O O Ho O Ho O O Ti O Ho", "tags": "101111010100111100110011010010011000100010010101010101110000000101001001112111112221212111222121222222121211122211112212112111112122122222221112111111111111111111111", "positions_angstrom": [[1.278, 1.926, 9.817], [8.316, 8.392, 5.325], [8.747, 4.694, 12.106], [1.283, 0.353, 11.931], [1.418, 1.896, 11.447], [8.131, 7.404, 12.041], [6.318, 6.711, 5.147], [4.41, 2.374, 11.474], [1.421, 1.264, 5.401], [6.603, 0.559, 10.077], [6.534, 1.057, 5.826], [5.37, 5.598, 5.838], [4.524, 9.401, 10.233], [4.389, 5.063, 9.385], [8.539, 8.852, 11.395], [0.166, 2.796, 11.998], [9.181, 1.003, 5.467], [1.27, 0.757, 8.698], [7.729, 10.058, 12.165], [8.144, 2.124, 11.597], [0.269, 9.429, 5.601], [5.67, 9.144, 5.633], [8.12, 7.162, 16.065], [3.292, 7.433, 9.012], [2.613, 5.385, 7.442], [6.652, 5.609, 10.804], [7.86, 4.992, 8.003], [8.038, 2.604, 7.183], [5.061, 5.363, 10.822], [3.978, 0.631, 5.602], [2.709, 4.539, 6.057], [9.112, 6.16, 9.963], [3.653, 8.038, 10.486], [3.137, 3.019, 6.355], [5.168, 0.045, 7.899], [8.206, 8.943, 8.226], [1.144, 9.854, 9.496], [0.126, 0.5, 5.984], [1.202, 4.577, 5.465], [2.591, 0.856, 7.771], [2.86, 2.403, 11.975], [9.595, 8.329, 7.647], [6.825, 8.054, 5.908], [4.4, 6.808, 11.3], [2.78, 1.459, 6.27], [4.307, 1.604, 10.012], [8.992, 4.563, 5.663], [8.148, 5.98, 11.269], [10.44, 6.802, 5.673], [4.845, 3.949, 11.597], [10.389, 5.257, 6.146], [1.091, 9.487, 11.081], [3.793, 6.082, 8.282], [10.152, 8.919, 11.534], [9.391, 3.62, 9.784], [7.028, 0.95, 11.606], [3.939, 5.173, 5.17], [8.042, 10.459, 7.66], [7.034, 8.044, 7.537], [0.086, 0.824, 7.596], [4.993, 6.322, 7.239], [9.786, 8.22, 6.032], [7.77, 4.099, 6.653], [8.16, 8.872, 9.822], [9.235, 4.966, 8.872], [5.112, 0.258, 9.503], [6.305, 4.276, 5.995], [5.329, 0.082, 6.276], [9.237, 3.294, 11.373], [7.97, 1.132, 6.548], [10.423, 5.112, 7.78], [2.302, 8.428, 11.31], [4.818, 5.351, 18.097], [7.303, 3.623, 19.885], [5.824, 7.079, 23.799], [10.209, 5.118, 18.145], [2.121, 0.162, 19.851], [8.797, 3.808, 16.256], [4.792, 0.037, 19.982], [5.005, 8.492, 18.147], [8.586, 1.828, 22.037], [1.866, 8.824, 23.425], [4.453, 0.076, 22.326], [7.561, 8.956, 18.102], [9.7, 3.578, 22.326], [6.176, 5.379, 19.729], [5.865, 5.322, 21.843], [0.912, 3.318, 15.312], [10.248, 9.016, 18.341], [7.484, 5.248, 17.95], [8.266, 7.074, 23.852], [3.014, 0.075, 23.85], [3.337, 5.326, 22.038], [2.424, 8.97, 17.942], [0.573, 7.077, 23.797], [9.986, 3.579, 20.18], [5.824, 3.575, 23.801], [0.616, 8.824, 21.84], [3.014, 3.575, 23.853], [1.866, 5.325, 23.425], [8.265, 0.075, 23.85], [7.118, 8.824, 23.427], [2.451, 1.716, 17.784], [1.866, 1.823, 23.426], [10.07, 6.99, 20.179], [0.614, 5.326, 21.839], [10.016, 0.165, 20.196], [1.054, 8.958, 19.821], [4.72, 6.99, 20.18], [3.337, 1.827, 22.037], [8.588, 8.825, 22.036], [8.586, 5.326, 22.035], [7.475, 5.304, 15.954], [4.756, 3.635, 20.173], [2.031, 3.419, 19.922], [2.063, 7.218, 19.927], [8.265, 3.577, 23.853], [5.864, 1.817, 21.844], [3.435, 7.136, 18.452], [0.614, 1.816, 21.841], [3.486, 3.511, 18.526], [7.306, 0.098, 19.963], [7.117, 1.824, 23.428], [6.26, 8.778, 19.748], [3.825, 0.067, 18.174], [0.848, 5.339, 19.816], [0.905, 1.77, 19.706], [8.791, 3.546, 18.414], [4.451, 3.577, 22.33], [6.233, 1.847, 19.709], [3.014, 7.075, 23.851], [5.865, 8.823, 21.843], [2.303, 5.317, 18.398], [9.703, 0.076, 22.324], [7.117, 5.325, 23.428], [3.337, 8.825, 22.036], [0.574, 3.577, 23.795], [4.452, 7.077, 22.327], [5.824, 0.076, 23.799], [0.573, 0.076, 23.797], [7.592, 1.829, 18.073], [8.791, 0.132, 18.435], [0.277, 7.152, 16.317], [9.703, 7.076, 22.324], [5.612, 1.525, 12.262], [2.238, 2.098, 15.734], [9.02, 7.135, 18.134], [6.41, 8.654, 16.274], [3.15, 6.615, 16.367], [9.196, 10.359, 16.447], [1.207, 5.257, 16.397], [5.004, 10.411, 16.516], [1.133, 0.648, 15.4], [7.297, 7.038, 19.857], [5.863, 4.115, 15.633], [7.546, 1.479, 14.723], [3.253, 3.907, 16.467], [0.653, 9.229, 16.354], [3.686, 1.857, 14.803], [9.52, 1.798, 15.442], [5.718, 6.64, 15.645], [10.128, 1.893, 18.116], [4.504, 5.365, 16.227], [4.93, 2.01, 18.154], [5.719, 1.875, 15.649]]}, "structure_after_r2SCAN": {"cell_angstrom": [10.5, 10.5, 29.0], "elements": "O O O O Si O O Si O O O Si O O Si O O Si O O O O O O O O O O Si O Si O Si O O Si O Si O O O O Si O Si O O Si O O Si Si Si O O Si O O O O O Si Si O Si Si O Si Si Si O O O O O O O O O O O Hf Hf O Hf Hf O O O O O O O O O O O O O Hf O Hf O Hf O O O Hf O O O O Hf O O O O O Hf O Hf O Hf Hf Hf Hf Hf Hf Hf Hf O O O Hf Hf O O Hf O O O Hf O Hf O Ti Ho Ho O O Ho O O O O O O Ho O Ho O O Ti O Ho", "tags": "101111010100111100110011010010011000100010010101010101110000000101001001112111112221212111222121222222121211122211112212112111112122122222221112111111111111111111111", "positions_angstrom": [[1.148, 1.893, 9.809], [8.316, 8.392, 5.325], [8.664, 4.668, 11.999], [1.35, 0.335, 11.909], [1.386, 1.901, 11.409], [8.215, 7.328, 12.021], [6.318, 6.711, 5.147], [4.442, 2.417, 11.793], [1.421, 1.264, 5.401], [6.604, 0.354, 10.116], [6.534, 1.057, 5.826], [5.37, 5.598, 5.838], [4.454, 9.378, 10.203], [4.377, 5.049, 9.361], [8.595, 8.808, 11.388], [0.104, 2.742, 12.036], [9.181, 1.003, 5.467], [1.27, 0.757, 8.698], [7.8, 9.995, 12.208], [8.258, 1.998, 10.977], [0.269, 9.429, 5.601], [5.67, 9.144, 5.633], [8.812, 7.96, 14.788], [3.274, 7.409, 9.02], [2.613, 5.385, 7.442], [6.632, 5.707, 10.666], [7.86, 4.992, 8.003], [8.038, 2.604, 7.183], [5.058, 5.362, 10.778], [3.978, 0.631, 5.602], [2.709, 4.539, 6.057], [9.099, 6.224, 9.882], [3.64, 8.016, 10.483], [3.137, 3.019, 6.355], [5.168, 0.045, 7.899], [8.206, 8.943, 8.226], [1.175, 9.834, 9.475], [0.126, 0.5, 5.984], [1.202, 4.577, 5.465], [2.591, 0.856, 7.771], [2.742, 2.592, 11.793], [9.595, 8.329, 7.647], [6.825, 8.054, 5.908], [4.396, 6.798, 11.304], [2.78, 1.459, 6.27], [4.348, 1.531, 10.287], [8.992, 4.563, 5.663], [8.126, 5.968, 11.141], [10.44, 6.802, 5.673], [4.937, 3.992, 11.57], [10.389, 5.257, 6.146], [1.124, 9.47, 11.05], [3.793, 6.082, 8.282], [10.197, 8.913, 11.535], [9.547, 3.716, 9.808], [7.199, 0.944, 11.543], [3.939, 5.173, 5.17], [8.042, 10.459, 7.66], [7.034, 8.044, 7.537], [0.086, 0.824, 7.596], [4.993, 6.322, 7.239], [9.786, 8.22, 6.032], [7.77, 4.099, 6.653], [8.208, 8.833, 9.826], [9.235, 4.966, 8.872], [5.098, 0.258, 9.554], [6.305, 4.276, 5.995], [5.329, 0.082, 6.276], [9.192, 3.227, 11.316], [7.97, 1.132, 6.548], [10.423, 5.112, 7.78], [2.288, 8.377, 11.334], [5.531, 6.13, 16.753], [8.035, 4.413, 18.548], [6.618, 7.882, 22.451], [10.926, 5.935, 16.804], [2.863, 0.963, 18.482], [9.463, 4.59, 14.963], [5.532, 0.837, 18.626], [5.709, 9.308, 16.786], [9.381, 2.631, 20.688], [2.661, 9.628, 22.077], [5.247, 0.879, 20.978], [8.273, 9.759, 16.771], [10.494, 4.381, 20.978], [6.914, 6.181, 18.371], [6.659, 6.125, 20.495], [1.55, 4.125, 14.166], [10.953, 9.795, 17.001], [8.2, 6.056, 16.61], [9.06, 7.877, 22.503], [3.808, 0.878, 22.502], [4.132, 6.129, 20.689], [3.123, 9.772, 16.571], [1.367, 7.88, 22.449], [10.737, 4.381, 18.826], [6.618, 4.378, 22.452], [1.41, 9.627, 20.492], [3.808, 4.378, 22.505], [2.66, 6.128, 22.077], [9.059, 0.878, 22.501], [7.913, 9.627, 22.078], [3.146, 2.548, 16.468], [2.661, 2.626, 22.077], [10.829, 7.807, 18.829], [1.409, 6.129, 20.491], [10.773, 0.962, 18.85], [1.794, 9.747, 18.462], [5.478, 7.793, 18.814], [4.131, 2.63, 20.688], [9.383, 9.628, 20.688], [9.38, 6.13, 20.687], [8.168, 6.108, 14.586], [5.5, 4.435, 18.819], [2.772, 4.218, 18.594], [2.823, 8.025, 18.57], [9.059, 4.38, 22.505], [6.659, 2.62, 20.495], [4.168, 7.941, 17.085], [1.408, 2.62, 20.493], [4.216, 4.322, 17.202], [8.044, 0.905, 18.637], [7.911, 2.627, 22.079], [6.989, 9.564, 18.4], [4.542, 0.855, 16.842], [1.578, 6.146, 18.468], [1.646, 2.575, 18.362], [9.502, 4.37, 17.083], [5.246, 4.38, 20.981], [6.962, 2.643, 18.352], [3.808, 7.878, 22.502], [6.659, 9.626, 20.495], [3.032, 6.105, 17.058], [10.497, 0.879, 20.976], [7.911, 6.128, 22.079], [4.131, 9.628, 20.688], [1.368, 4.38, 22.447], [5.246, 7.88, 20.978], [6.618, 0.88, 22.451], [1.367, 0.879, 22.449], [8.307, 2.614, 16.706], [9.511, 0.91, 17.136], [0.97, 7.936, 15.005], [10.497, 7.879, 20.976], [5.896, 1.594, 12.262], [2.858, 2.938, 14.504], [9.718, 7.92, 16.802], [7.146, 9.466, 14.934], [3.838, 7.381, 15.02], [9.88, 11.108, 15.128], [1.936, 6.097, 15.098], [5.748, 11.242, 15.196], [1.784, 1.505, 14.254], [8.046, 7.837, 18.496], [6.551, 4.894, 14.248], [8.223, 2.197, 13.417], [3.973, 4.646, 15.1], [1.305, 9.991, 15.023], [4.278, 2.506, 13.426], [10.191, 2.596, 14.3], [6.407, 7.445, 14.418], [10.824, 2.688, 16.773], [5.207, 6.146, 14.879], [5.64, 2.809, 16.795], [6.374, 2.646, 14.3]]}, "notes_on_the_results": {"known_limit": "Where our DFT code holds a lanthanide's 4f shell in the core, it uses pslibrary's PAW files with an added f projector. That projector was set by agreement with VASP, so a repeat in VASP isn't wholly independent. "}, "run_times": ["melt and quench of 2 cells with the learned potential PET-MAD, 64 runs (165 atoms): 2,099 to 6,058 s each on 4 vCPUs (AMD EPYC, Intel Xeon).", "r²SCAN relaxation in our DFT code, 128 runs (165 atoms): 140 to 911 s each on 16 vCPUs (AMD EPYC, Intel Xeon).", "HSE06 single point in our DFT code, 4 runs (165 atoms): 481 to 736 s each on 16 vCPUs (AMD EPYC)."]}